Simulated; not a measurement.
{"formula": "TbCoGe", "space_group": "Pnma", "property": "altermagnetism and spin splitting", "method": {"name": "r²SCAN", "program": "Our DFT code and BoltzTraP2 26.3.1", "known_error": "Its classing of a given order agreed with a second analysis for all 137 antiferromagnets in our tests, and r²SCAN overstated the largest splitting by 40% in the one metal that we set against photoemission (Yang et al., arXiv:2405.12575)."}, "notes": ["A mean splitting is over a k-mesh with points where symmetry allows no splitting, which in our tests made it typically 5% too low, and can hide most of a small one.", "The class leaves out the moments of the 4f electrons that are held in the core, and so holds only while those have no order of their own.", "The remaining notes are on the crystal's structure and ground state.", "A real form can lie above another if it is made at high pressure or temperature. DFT can also misrank two forms, as r²SCAN puts rutile above anatase, and hcp Co above bcc.", "Tb is calculated as trivalent, with its 4f electrons held in the core, so their moment and levels are left out. Its PAW file is pslibrary's, regenerated with an added f projector that was set by agreement with VASP.", "r²SCAN puts the magnetic metals Cr, Fe and Co too low in energy beside many of their compounds, so one that has been made can seem unstable, most of all where that element is among its competing phases.", "A non-collinear magnetic order, of which none was calculated, may be lower.", "r²SCAN can give a metal moments that are too large, or that the real one lacks, and can choose the wrong order."], "caution": "The crystal's structure or ground state is in some doubt; see the notes after the results.", "values": {"is_altermagnet_without_4f_moments": true, "largest_spin_moment_within_a_sphere_without_4f_moments_μB": 1.37, "wave_type": "d", "mean_splitting_in_the_top_1_eV_of_filled_states_eV": 0.037, "mean_splitting_in_the_bottom_1_eV_of_empty_states_eV": 0.058, "largest_splitting_in_those_filled_states_eV": 0.25, "largest_spin_polarisation_of_a_current_percent": 27, "is_clearly_below_other_sorts_of_order": false, "best_other_order_less_best_altermagnet_meV_per_magnetic_atom": 0.5}, "structure": {"cell": {"a": 7.027, "b": 4.304, "c": 7.065}, "sites": [["Tb", "4c", 0.0206, 0.25, 0.2005], ["Co", "4c", 0.3433, 0.25, 0.9305], ["Ge", "4c", 0.2006, 0.25, 0.6026]], "relaxed_in": "r²SCAN", "starting_structure": "a calculated one from the Materials Project"}, "ground_state": {"method": "r²SCAN", "program": "our DFT code", "energy_above_hull_meV_per_atom": 25, "magnetic_order_without_4f_moments": "antiferromagnetic"}, "notes_on_the_results": {"notes": ["In the calculated order, spins are parallel out to 4.30 Å, and opposed in all of the Co–Co pairs at 4.34 Å and in none at 5.37 Å. The real crystal's pattern can be another.", "It is an altermagnet, of d-wave type. No translation or inversion takes one spin's atoms to the other's, but a twofold screw rotation does. So the two spins' bands are split, with a sign that changes across two surfaces through Γ. Of the orders that were searched, the best that isn't an altermagnet lies within 4 meV per Co of it, which is too close to rank. An order that alternates from cell to cell is no altermagnet. For each of the 7 distinct ways to double the cell, the one that is most like this order was also run, with no atom moved from this order's own relaxed structure. The lowest of those, which alternates across the (011) planes, lies 15 meV per Co higher. The energy that is given for the best other order counts the lowest of the doubled cells too.", "The splittings leave out spin–orbit coupling, and are between each band and the same band of the other spin at its k-point. The largest splitting found in the top 1 eV of the filled states is 0.25 eV, between −0.78 and −0.53 eV from the Fermi level, at a point near k = (0.29, 0.3, 0.14). Bands are paired in order of energy, which understates a splitting where they cross. By BoltzTraP2, at 300 K and with one relaxation time for both spins, a current is polarised by up to 27%, one way along [1 0 1] and the other way along [1 0 −1]. Here k is in the reciprocal axes of the conventional cell.", "The remaining notes are on the crystal's structure and ground state.", "The crystal lies 25 meV per atom above another structure of this formula, one built by analogy with a form of CeCoGe, in space group P4/nmm."]}, "run_times": {"this_property": ["BoltzTraP2, band interpolation and Boltzmann transport for one spin (12 atoms, 6 bands, 275 irreducible k-points): 3 s on 16 vCPUs (AMD EPYC).", "Our DFT code, r²SCAN single point, 8 runs (spin-polarised): from 20 s (12 atoms, 192 k-points) to 63 s (24 atoms, 96 k-points) on 16 vCPUs (AMD EPYC), summing to 5.8 min.", "Together these used 94 vCPU-minutes."]}}